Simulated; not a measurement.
{"formula": "HfCoSb", "space_group": "F-43m", "property": "the elastic constants, and the bulk, shear and Young's moduli", "method": {"name": "small strains, starting from the crystal as relaxed in vdW-DF2", "program": "VASP 6.6.1", "run_in": "vdW-DF2", "as_run": ["VASP strained the relaxed crystal, in vdW-DF2."], "in_general": "The cell is strained slightly along each independent direction, its atoms are relaxed, and the elastic constants are read from the stresses, in the ground state's own method and magnetic order. The moduli are Hill's means for a dense polycrystal at 0 K. They say how a perfect crystal gives at first, and nothing of when it yields or breaks. Our DFT code, VASP or ABINIT gives the forces and stresses, and our own scripts fit the constants to them. Outside our DFT code they also relax the atoms, and they correct VASP's stress for its cutoff."}, "notes": ["VASP strained the relaxed crystal, in vdW-DF2."], "values": {"bulk_modulus_in_GPa": 116, "shear_modulus_in_GPa": 65, "Young's_modulus_in_GPa": 165}, "structure": {"cell": {"a": 6.213}, "sites": [["Hf", "4a", 0, 0, 0], ["Co", "4c", 0.25, 0.25, 0.25], ["Sb", "4b", 0.5, 0.5, 0.5]], "relaxed_in": "vdW-DF2", "starting_structure": "a calculated one from the Open Quantum Materials Database"}, "notes_on_the_results": {"notes": ["Elastic constants in GPa (atoms relaxed under strains of about 1%): C₁₁ = 218, C₁₂ = 65.5, C₄₄ = 59.0.", "A polycrystal, by Hill's mean: bulk modulus 116 GPa, shear modulus 65.4 GPa, Young's modulus 165 GPa, Poisson's ratio 0.26."]}, "run_times": {"this_calculation": ["The learned potential PET-OMat, finite-difference Hessian to precondition DFT's relaxation, 2 runs (3 atoms): 9 to 10 s each on 4 vCPUs (AMD EPYC).", "VASP, vdW-DF2 relaxation in a fixed cell for the elastic constants, 2 runs (3 atoms, 7×7×7 k-mesh, 3 steps): 1.9 to 2.2 min each on 16 vCPUs (AMD EPYC).", "Together these used 67 vCPU-minutes."]}}